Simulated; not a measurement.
{"formula": "HgP2", "space_group": "R3m", "property": "Raman spectrum", "method": {"name": "harmonic modes at Γ, from force constants by displacements in r²SCAN+rVV10, and Born charges and Raman tensors by perturbation theory in r²SCAN, with Placzek's formula for a powder's areas at 532 nm and 300 K, off resonance", "program": "The DFT code, with our own scripts for the modes, their symmetries and their areas", "known_error": "In our tests on 40 insulators, half of 110 measured Raman lines were met within 1.4%, and nine in ten within 7%; the line of largest area was the one that is measured strongest in 8 of 10 crystals (whose spectra we took from memory), and no efficiency was set against a measured one."}, "notes": ["Strongest means of largest area. Widths aren't calculated, and a narrow line may stand taller.", "Only a few kinds of bond are examined in naming a mode's motion, so it may also stretch others.", "Polar modes are given at their transverse frequencies, with only the Raman area that is scattered within about 15 cm⁻¹ of those. Their longitudinal and oblique waves scatter at other frequencies, and are left out of the lines, the total and the shares.", "The values leave out spin–orbit coupling.", "The remaining notes are on the crystal's structure and ground state.", "Without spin–orbit coupling, a narrow gap in r²SCAN+rVV10 of a compound of Sb, Te, Hg or Tl can be too wide as well as too narrow."], "caution": "Some of these results are doubtful; see the notes after them.", "values": {"lines_allowed_by_symmetry": 4, "strongest_line_cm-1": 435, "strongest_line_percent_of_area": 37, "strongest_line_efficiency_1e-9_per_cm_per_sr": 11000, "total_efficiency_1e-9_per_cm_per_sr": 31000, "lines": [{"frequency_cm-1": 25, "symmetry": "E", "area_percent_of_strongest": null, "kinetic_energy_and_motion": "P 76%, Hg 24%"}, {"frequency_cm-1": 64, "symmetry": "A1", "area_percent_of_strongest": 86, "kinetic_energy_and_motion": "P 76%, Hg 24%"}, {"frequency_cm-1": 435, "symmetry": "E", "area_percent_of_strongest": 100, "kinetic_energy_and_motion": "P 100%; stretches P–P"}, {"frequency_cm-1": 539, "symmetry": "A1", "area_percent_of_strongest": 87, "kinetic_energy_and_motion": "P 100%; stretches P–P"}], "optical_modes_by_where_symmetry_allows_them": {"Raman and infrared": "2A1 + 2E"}, "mean_electronic_permittivity": 16.78}, "structure": {"cell": {"a": 3.263, "c": 22.164}, "sites": [["Hg", "3a", 0, 0, 0], ["P", "3a", 0, 0, 0.1975], ["P", "3a", 0, 0, 0.4753]], "relaxed_in": "r²SCAN+rVV10", "starting_structure": "a calculated one from the Alexandria database"}, "ground_state": {"method": "r²SCAN+rVV10", "program": "dft", "energy_above_hull_meV_per_atom": 41, "magnetic_order": "none"}, "notes_on_the_results": {"notes": ["Its lines under 50 cm⁻¹ aren't counted among the strongest, in the shares or in the efficiencies. They lie close to the laser's own line, and their areas go nearly as the inverse square of an unsure frequency. As calculated, and in percent of the strongest line above 50 cm⁻¹, the area is 121 at 25 cm⁻¹.", "The line at 539 cm⁻¹ is 87% as strong as the strongest, so a small error could make them change places.", "For the three strongest lines above 50 cm⁻¹, the sites with at least 15% of the kinetic energy are: P2 (50%) and P1 (50%) in the E line at 435 cm⁻¹; P1 (50%) and P2 (50%) in the A1 line at 539 cm⁻¹; P2 (39%), P1 (38%) and Hg (24%) in the A1 line at 64 cm⁻¹. An element's sites are numbered in the structure's order.", "With a least direct gap of only 0.93 eV in r²SCAN+rVV10, the Raman strengths are rough, and in our test a gap of 1.2 eV gave ZnO the wrong strongest line. They grow fast as a gap narrows, so any error in the gap shows in them, and a laser of 2.33 eV that is near the real gap, or above it, gives other strengths, by resonance.", "A separate calculation of its harmonic spectrum, by frozen waves, found no imaginary mode at its own wavevectors.", "The remaining notes are on the crystal's structure and ground state.", "Another structure of this formula, one built by analogy with a form of CdP₂, in space group Pna2_1, lies 37 meV per atom below the crystal."]}, "run_times": {"this_property": ["r²SCAN+rVV10 finite-difference Γ-point phonons with their ground state (3 atoms, 432 k-points): 14 s on 16 vCPUs (AMD EPYC).", "r²SCAN DFPT permittivity and Born charges with their ground state (3 atoms, 432 k-points, 4,000-point k-mesh for the density and further k-points of its own for the field's response): 1.9 min on 4 vCPUs (AMD EPYC).", "r²SCAN DFPT Raman tensors and χ⁽²⁾ with their ground state (3 atoms, 7×7×7 k-mesh, 13×13×13 k-mesh for the density and further k-points of its own for the field's response): 2.9 min on 16 vCPUs (AMD EPYC).", "Together these used 57 vCPU-minutes."]}}